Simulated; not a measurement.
{"formula": "Zr2NiP0.5As1.5", "space_group": "P6_3/mmc", "property": "random alloy", "of": {"alloy": "Zr2Ni(P1-xAsx)2", "x": 0.75}, "method": {"name": "r²SCAN on a special quasirandom cell of 60 atoms, at 0 K and without the entropy of mixing", "program": "The DFT code, and icet 4.0 for the arrangement", "known_error": "We have no test on such alloys, and in our tests on eight alloys of two metals, the mixing energy missed the measured or fitted one by 17 meV per atom on average, and by 48 in Cu–Au."}, "notes": ["Neither end member was found to have moments, and the cell was calculated without spin.", "The distances are means over each shared site's 3 or 6 nearest atoms.", "P is spread evenly over 2 kinds of site, though real atoms may prefer one."], "structure": {"cell": {"a": 3.869, "c": 13.229}, "sites": [["Zr", "4f", "1/3", "2/3", 0.6116], ["Ni", "2b", 0, 0, 0.25], [{"P": 0.25, "As": 0.75}, "2a", 0, 0, 0], [{"P": 0.25, "As": 0.75}, "2c", "1/3", "2/3", 0.25]], "relaxed_in": "r²SCAN", "starting_structure": "one between the relaxed Zr2NiP2 and Zr2NiAs2, both begun in the structure of Zr2NiP2, which is a calculated one from the Materials Project"}, "values": {"mixing_energy_meV_per_atom": 2.5, "interaction_parameter_eV_per_shared_site": 0.033, "formation_energy_eV_per_atom": -1.209, "density_g_per_cm3": 7.15, "volume_Å3_per_atom": 17.15, "volume_above_vegards_law_percent": 0.0, "mean_nearest_neighbour_distances_Å": {"Zr–P": 2.62, "Zr–As": 2.7, "Ni–P": 2.17, "Ni–As": 2.26}}, "ground_state": {"method": "r²SCAN", "program": "dft", "energy_above_hull_meV_per_atom": 4}, "notes_on_the_results": {"notes": ["The mixing energy takes the end members on the cell's own k-points, and would be 2.6 meV per atom with them on their usual meshes. In our tests on small cells of metals, the k-points left errors of up to 4 meV per atom in the mixing energy.", "The structure is the supercell's average, in Zr2NiP2's symmetry, and the atoms lie up to 0.11 Å from its sites. A learned potential took the relaxation's first steps, and DFT finished it.", "The formation energy is relative to ω-Zr (lower in r²SCAN than its usual form), ferromagnetic fcc Ni, black As (not its usual form) and black P (measured enthalpies usually start from red P or else from white P, which lies higher)."]}, "run_times": {"this_property": ["r²SCAN single point, 5 runs (10 atoms): from 7 s (300 k-points, light settings) to 12 s (676 k-points) on 4 vCPUs (AMD EPYC), summing to 48 s.", "r²SCAN relaxation (10 atoms, 300 k-points, 5 steps): 14 s on 4 vCPUs (AMD EPYC).", "r²SCAN single point with band energies (10 atoms, 363 k-points, bands at 124 k-points): 6 s on 16 vCPUs (AMD EPYC).", "The learned potential PET-OMat, first guess at the structure, which DFT may not use (10 atoms): 10 s on 4 vCPUs (AMD EPYC).", "r²SCAN single point, 7 runs (10 atoms): from 7 s (243 k-points, light settings) to 69 s (600 k-points) on 4 vCPUs (AMD EPYC), summing to 2.9 min.", "r²SCAN single point (60 atoms, 100 k-points): 5.5 min on 16 vCPUs (AMD EPYC).", "r²SCAN relaxation, 2 runs: 6 s (10 atoms, 300 k-points, 5 steps) and 4.2 min (60 atoms, 60 k-points, 4 steps) on 16 vCPUs (AMD EPYC).", "r²SCAN single point with band energies, 2 runs (10 atoms, 300 k-points): 9 s (bands at 123 k-points) and 12 s (bands at 360 k-points) on 16 vCPUs (AMD EPYC).", "r²SCAN single point with band energies, 2 runs (10 atoms, 300 k-points): 10 s (bands at 12 k-points) and 15 s (bands at 34 k-points) on 4 vCPUs (AMD EPYC).", "The learned potential PET-MAD, relaxations of the shaken end members, with the choice of their supercell, 2 runs: 54 s (60 atoms) and 58 s (120 atoms) on 4 vCPUs (AMD EPYC).", "HSE06 single point with band energies, 2 runs (10 atoms, 98 k-points, bands at 5 k-points): 27 to 33 s each on 16 vCPUs (AMD EPYC).", "icet and the learned potential PET-MAD, search for a special quasirandom structure, and its relaxation to start DFT from (60 atoms): 56 s on 4 vCPUs (AMD EPYC).", "Together these used 3.5 vCPU-hours.", "Its runs, timed or not, include those on its pure end members."]}}